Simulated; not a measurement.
{"formula": "Y5Sb4Te", "space_group": "I4/mmm", "property": "Bader charges", "method": {"name": "r²SCAN+rVV10, with Bader's analysis of the density", "program": "our DFT code", "known_error": "In our tests on over 100 crystals, our DFT code's and VASP's mean charges of an element differed by 0.01 e in the median, and by about 0.3 e at most, in perchlorates, where our DFT code's match a calculation with all the electrons."}, "notes": ["A Bader charge is not an oxidation state: in a salt it's usually smaller, and in an alloy it also counts how the atoms share the space.", "Our own script averages the atoms' charges, and gives any maximum of the density on a bond between two like atoms of a non-metal or metalloid to those atoms.", "Electrons between the atoms, as in an electride, count as an atom's unless the density has a maximum there.", "The values leave out spin–orbit coupling."], "caution": "The crystal's structure or ground state is in some doubt; see the notes after the results.", "values": {"mean_charges_e": {"Y": 1.73, "Sb": -1.79, "Te": -1.49}, "mean_basin_volumes_Å3": {"Y": 16.9, "Sb": 42.3, "Te": 40.8}}, "structure": {"cell": {"a": 4.366, "c": 30.872}, "sites": [["Y", "2a", 0, 0, 0], ["Y", "4e", 0, 0, 0.2], ["Y", "4e", 0, 0, 0.3978], ["Sb", "4e", 0, 0, 0.0989], ["Sb", "4e", 0, 0, 0.2996], ["Te", "2b", 0, 0, 0.5]], "relaxed_in": "r²SCAN+rVV10", "starting_structure": "a calculated one from the Alexandria database"}, "ground_state": {"method": "r²SCAN+rVV10", "program": "our DFT code", "energy_above_hull_meV_per_atom": 12, "magnetic_order": "none"}, "notes_on_the_results": {"notes": ["The remaining notes are on the crystal's structure and ground state.", "Another structure of this formula, one built by analogy with a form of Y₅Bi₄Te, in space group I4/m, lies 11 meV per atom below the crystal."]}, "run_times": {"this_property": ["Our DFT code, r²SCAN+rVV10 single point with Bader charges (10 atoms, 288 k-points): 36 s on 4 vCPUs (Intel Xeon)."]}}